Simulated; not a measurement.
{"formula": "Sr2NiPt3Sn4", "space_group": "P-4m2", "property": "orbital make-up of the electronic states", "method": {"name": "r²SCAN, with Löwdin's projections of the states", "program": "our DFT code", "known_error": "In our tests on 61 crystals, our DFT code and VASP agreed within 0.05 eV on a centre and 1 point on a share nine times in ten, but another choice of orbitals often changes a share by 10 to 60% of itself, and typically moves a centre by 0.1 eV, or by 0.3 for an early metal's d and 0.7 for a metal's p."}, "notes": ["Our DFT code projects the states on free atoms' orbitals, made orthogonal by Löwdin's method, and our own script averages over energy, so counts and shares are approximate.", "A shell's centre is the mean energy of the middle 80% of its filled states, over all its element's atoms, and its marks are the means around their 10% and 90% points. Its count includes its share of the bonds, so a formally empty shell has one too.", "Energies are from the Fermi level, and states are counted down to −12 eV, or −17 for Sn 5s and Sn 5p. A shell may have gaps between its marks, so its centre is a mean and needn't be a level. Weight in a distant band can pull a mark far out, and the centre too.", "Densities of states are of both spins, and are converged to about 5%, except beside narrow peaks and in dips. Those at the Fermi level are averaged over about 0.1 eV, so beside a steep edge they take in its tail.", "The rest of the states lies in shells that aren't named, such as most elements' outer s, or in no orbital, as between the atoms. Most metals' empty p shells aren't projected on, so their neighbours' counts and shares take in part of that weight.", "The empty d shell of Sr is projected on for the shares, and not for the counts.", "The d shell of Sr is wide enough to take in part of the neighbours' states, so its weight at the Fermi level can be too high.", "These states are calculated without spin–orbit coupling, which would split Pt 5d and Sn 5p."], "values": {"filled_shells": {"Ni 3d": {"electrons_per_atom": 9.0, "centre_eV": -1.49, "lower_mark_eV": -2.3, "upper_mark_eV": -0.6}, "Pt 5d": {"electrons_per_atom": 9.2, "centre_eV": -3.52, "lower_mark_eV": -4.9, "upper_mark_eV": -1.9}, "Sn 5s": {"electrons_per_atom": 1.5, "centre_eV": -7.75, "lower_mark_eV": -9.8, "upper_mark_eV": -2.3}, "Sn 5p": {"electrons_per_atom": 3.0, "centre_eV": -3.2, "lower_mark_eV": -6.1, "upper_mark_eV": -0.5}}, "states_at_the_fermi_level_per_eV_per_atom": 0.46, "mean_states_per_eV_per_atom_in_ranges_from_the_fermi_level": {"−1.5 to 0 eV": 0.71, "−0.3 to 0 eV": 0.53, "0 to 0.3 eV": 0.43, "0 to 1.5 eV": 0.4}, "shares_at_the_fermi_level_percent": {"Sn 5p": 38, "Sr 4d": 18, "Pt 5d": 16, "Ni 3d": 15, "Sn 5s": 4, "the rest": 9}, "states_at_the_fermi_level_per_eV_per_atom_of_its_element": {"Sr 4d": 0.41, "Ni 3d": 0.68, "Pt 5d": 0.25, "Sn 5s": 0.042, "Sn 5p": 0.44}}, "structure": {"cell": {"a": 4.61, "c": 10.677}, "sites": [["Sr", "2g", 0, 0.5, 0.2427], ["Ni", "1a", 0, 0, 0], ["Pt", "1b", 0.5, 0.5, 0], ["Pt", "2g", 0, 0.5, 0.631], ["Sn", "1c", 0.5, 0.5, 0.5], ["Sn", "1d", 0, 0, 0.5], ["Sn", "2g", 0, 0.5, 0.8815]], "relaxed_in": "r²SCAN", "starting_structure": "a calculated one from the Alexandria database"}, "ground_state": {"method": "r²SCAN", "program": "our DFT code", "energy_above_hull_meV_per_atom": 20, "magnetic_order": "none"}, "notes_on_the_results": {"notes": ["Within 1.5 eV of the Fermi level the density of states, per eV and atom and averaged over about 0.1 eV, is highest (1.21) at −1.35 eV. It stays above half of that from −2.12 to −1.02 eV, which reaches beyond those 1.5 eV. Within 1.5 eV of the Fermi level it is lowest (0.31) at the upper end of that range."]}, "run_times": {"this_property": ["Our DFT code, r²SCAN single point with density of states, 2 runs (10 atoms, 256 k-points, 1,176-point k-mesh for the density of states): 41 to 46 s each on 16 vCPUs (AMD EPYC).", "Of these, the runs added for the analysis of the shells (methods run: r²SCAN) used 11 vCPU-minutes.", "Of these, the runs added for the analysis of the Fermi level (methods run: r²SCAN) used 12 vCPU-minutes.", "A calculation may also rest on runs that weren't added for it."]}}